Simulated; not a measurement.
{"formula": "YCuS2", "space_group": "P2/m", "property": "electronic permittivity and Born charges", "method": {"name": "HSE06 perturbation theory, with the ions held, on the structure from r²SCAN", "program": "dft", "known_error": "In our tests of HSE06 on 19 crystals without moments, the electronic permittivity was typically 2% from the measured one, and at worst 35% too low."}, "notes": ["The indices and the reflectance, at normal incidence, hold well below the gap and above the vibrations, and the polarisability is by Clausius and Mossotti's relation. A single permittivity is a mean over directions, and the single index and the reflectance follow from the mean electronic permittivity. The principal indices are listed lowest first, and the birefringence is their spread.", "Tensors have x along a and y in the plane of a and b, and a Born tensor is that of the atom at its site's listed position, with a row for each direction of the field. An element's sites are numbered in the structure's order.", "The structure's stability wasn't tested in HSE06.", "The remaining notes are on the crystal's structure and ground state.", "r²SCAN puts Cu's and Ag's filled d levels too high, so such a compound's gap is typically 0.6 to 1.1 eV too narrow, and can close."], "caution": "Some of these results are doubtful; see the notes after them.", "values": {"electronic_permittivity": 6.54, "refractive_index": 2.56, "principal_refractive_indices": [2.506, 2.573, 2.592], "birefringence": 0.086, "reflectance_below_the_gap": 0.192, "electronic_polarisability_Å3_per_formula_unit": 12.7, "electronic_permittivity_tensor": [[6.54, 0, 0.14], [0, 6.72, 0], [0.14, 0, 6.36]], "born_charges_e": [{"site": "Y1", "mean": 4.1, "tensor": [[2.88, 0, -0.18], [0, 4.23, 0], [0.47, 0, 5.17]]}, {"site": "Y2", "mean": 3.4, "tensor": [[3.14, 0, 0.22], [0, 3.99, 0], [-0.35, 0, 3.08]]}, {"site": "Cu", "mean": 0.72, "tensor": [[0.77, 0, -0.02], [0, 0.74, 0], [-0.05, 0, 0.64]]}, {"site": "S1", "mean": -2.27, "tensor": [[-2.25, 0, 0.15], [0, -2.04, 0], [0.36, 0, -2.51]]}, {"site": "S2", "mean": -2.2, "tensor": [[-1.53, 0, -0.15], [0, -2.81, 0], [-0.37, 0, -2.25]]}]}, "structure": {"cell": {"a": 6.16, "b": 3.905, "c": 6.794, "beta": 90.45}, "sites": [["Y", "1a", 0, 0, 0], ["Y", "1f", 0, 0.5, 0.5], ["Cu", "2m", 0.3752, 0, 0.327], ["S", "2m", 0.2502, 0, 0.6645], ["S", "2n", 0.2521, 0.5, 0.1719]], "relaxed_in": "r²SCAN", "starting_structure": "a calculated one from the Alexandria database"}, "ground_state": {"method": "r²SCAN", "program": "dft", "energy_above_hull_meV_per_atom": 7, "magnetic_order": "none"}, "notes_on_the_results": {"notes": ["Where the gap without exact exchange is narrow or closed, as it is here, HSE06's electronic permittivity can be far off.", "The remaining notes are on the crystal's structure and ground state.", "The crystal lies 7 meV per atom above another structure of this formula, one from the Materials Project in space group Pnma."]}, "run_times": {"this_property": ["HSE06 single point (8 atoms, 24 k-points): 11 s on 16 vCPUs (Intel Xeon).", "HSE06 DFPT permittivity and Born charges with their ground state (8 atoms, 24 k-points, 360-point k-mesh for the field's response in a reduced basis, 576-point k-mesh for the sum of the electric susceptibility, 12-point k-mesh for the exact exchange in that response): 13 min on 32 vCPUs (Intel Xeon).", "Together these used 7.1 vCPU-hours."]}}